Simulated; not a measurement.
{"formula": "BaMgZnO3", "space_group": "Cmcm", "property": "electric field gradients and quadrupole couplings", "method": {"name": "r²SCAN", "program": "dft", "known_error": "In our tests on 74 crystals, 83 quadrupole couplings of various elements lay typically 10% from the measured ones, and within 25% four times in five, though small ones can be far off."}, "notes": ["The gradients are for atoms at rest. Vzz is the tensor's principal value of largest size. A coupling is the size of eQVzz/h, for the isotope's tabulated quadrupole moment Q (Stone, IAEA, INDC(NDS)-0833, 2021). A site's number counts its element's sites in the structure's order.", "The remaining notes are on the crystal's structure and ground state.", "The gap in r²SCAN is typically 20 to 30% too narrow, by our tests."], "structure": {"cell": {"a": 5.556, "b": 10.366, "c": 5.567}, "sites": [["Ba", "4c", 0, 0.2387, 0.25], ["Mg", "4c", 0, 0.555, 0.25], ["Zn", "4c", 0, 0.9366, 0.25], ["O", "4c", 0, 0.7462, 0.25], ["O", "8e", 0.2512, 0, 0]], "relaxed_in": "r²SCAN", "starting_structure": "a calculated one from the Alexandria database"}, "values": {"sites": {"Ba": {"Vzz_1e21_V_per_m2": 15.9, "asymmetry": 0.02, "isotope": "137Ba", "quadrupole_coupling_size_MHz": 90.5, "highest_NQR_line_MHz": 45.2}, "Mg": {"Vzz_1e21_V_per_m2": 1.17, "asymmetry": 0.11, "isotope": "25Mg", "quadrupole_coupling_size_MHz": 5.64, "highest_NQR_line_MHz": 1.69}, "Zn": {"Vzz_1e21_V_per_m2": 1.62, "asymmetry": 0.15, "Vzz_axis": "along b (towards a neighbouring O)", "isotope": "67Zn", "quadrupole_coupling_size_MHz": 4.77, "highest_NQR_line_MHz": 1.42}, "O1": {"Vzz_1e21_V_per_m2": 4.24, "asymmetry": 0.03, "isotope": "17O", "quadrupole_coupling_size_MHz": 2.63, "highest_NQR_line_MHz": 0.788}, "O2": {"Vzz_1e21_V_per_m2": 2.21, "asymmetry": 0.67, "isotope": "17O", "quadrupole_coupling_size_MHz": 1.37, "highest_NQR_line_MHz": 0.382}}}, "ground_state": {"method": "r²SCAN", "program": "dft", "energy_above_hull_meV_per_atom": 80, "magnetic_order": "none"}, "run_times": {"this_property": ["r²SCAN single point with electric field gradients (12 atoms, 300 k-points): 13 s on 4 vCPUs (AMD EPYC)."]}}